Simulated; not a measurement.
{"formula": "Li5Sr2Ag5", "space_group": "Pmmm", "property": "plasma frequency and Fermi velocity", "method": {"name": "r²SCAN", "program": "The DFT code and BoltzTraP2 26.3.1", "known_error": "In our tests on 28 metals, its plasma frequencies missed the measured ones by 13% in the median and were mostly too high, most of all in the magnets Fe and FeSn, at 1.7 and 2.6 times the measured."}, "notes": ["BoltzTraP2 interpolated the bands from 945 irreducible k-points. The sums over the Fermi surface are at 300 K, without spin–orbit coupling. The plasma frequency is Drude's, unscreened. All electrons are taken to have one mean free path λ, which isn't calculated. Correlations that make electrons heavier are left out."], "values": {"plasma_frequency_eV": 4.54, "rms_fermi_velocity_1e5_m_per_s": 6.92, "resistivity_times_mean_free_path_1e-16_ohm_m2": 17.4, "lowest_plasma_frequency_eV": 4.07, "highest_plasma_frequency_eV": 5.26, "resistivity_times_mean_free_path_along_best_axis_1e-16_ohm_m2": 13.6, "resistivity_times_mean_free_path_along_worst_axis_1e-16_ohm_m2": 21.0}, "structure": {"cell": {"a": 4.594, "b": 5.595, "c": 10.077}, "sites": [["Li", "1a", 0, 0, 0], ["Li", "4u", 0, 0.2531, 0.257], ["Sr", "1d", 0.5, 0, 0.5], ["Sr", "1f", 0.5, 0.5, 0], ["Ag", "1g", 0, 0.5, 0.5], ["Ag", "2s", 0.5, 0, 0.1731], ["Ag", "2t", 0.5, 0.5, 0.3267]], "relaxed_in": "r²SCAN", "starting_structure": "a calculated one from the Alexandria database"}, "ground_state": {"method": "r²SCAN", "program": "dft", "energy_above_hull_meV_per_atom": 12, "magnetic_order": "none"}, "notes_on_the_results": {"notes": ["The plasma frequency is 5.26 eV along a, 4.21 along b and 4.07 along c, with a root mean square of 4.54. On their own k-mesh, these sums have 0.36 states per eV and atom at the Fermi level.", "The resistivity times λ is 13.6 × 10⁻¹⁶ Ω m² along a, 19.5 along b and 21.0 along c, with a harmonic mean of 17.4."]}, "run_times": {"this_property": ["r²SCAN single point with band energies, 7 runs (12 atoms, 180 k-points): from 13 s (bands at 150 k-points) to 25 s (bands at 320 k-points) on 16 vCPUs (Intel Xeon), summing to 2.1 min.", "BoltzTraP2, band interpolation and Boltzmann transport, 4 runs (12 atoms, 9 bands): from 5 s (60 irreducible k-points) to 8 s (945 irreducible k-points) on 4 vCPUs (AMD EPYC), summing to 24 s.", "Together these used 36 vCPU-minutes."]}}